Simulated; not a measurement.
{"formula": "Eu3Ge2As4", "space_group": "P2_1/c", "property": "magnetic ground state among collinear orders", "method": {"name": "r²SCAN+rVV10", "program": "dft", "known_error": "On compounds whose moments are Eu's in our tests, it told rightly whether a magnet has a net moment or is an antiferromagnet in 40 of 65, gave a net moment to 25 of the 51 antiferromagnets, and gave moments to all 6 that have no magnetic order. Its competing phases and elements may have used any of our builds. Put on one zero, their energies agreed within 0.13 meV per atom in nine of ten, but about one magnetic run in fifty ended in another state."}, "notes": ["The moments are spins alone, and a site's is that within a sphere whose radius is about 0.4 of its atom's shortest bond.", "A label such as Eu1 counts that element's sites, in the structure's order.", "The polarisation is averaged over about 0.1 eV.", "r²SCAN can make the volume of a compound of divalent Eu 5% too small."], "caution": "Some of these results are doubtful; see the notes after them.", "values": {"magnetic_order": "ferromagnetic", "kind_of_order_is_decided_in_this_method": false, "net_moment_μB_per_formula_unit": 20.91, "magnetisation_T": 1.07, "site_moments_μB": {"Eu1": 6.78, "Eu2": 6.76, "Eu3": 6.76, "As1": -0.05, "As4": -0.05}, "spin_polarisation_at_fermi_level_percent": 76, "list_of_orders": [{"order": "parallel spins", "energy_meV_per_magnetic_atom": 0}, {"order": "spins opposed in none of the Eu2–Eu3 pairs at 4.10 Å, none of the Eu3–Eu3 pairs at 4.19 Å, none of the Eu1–Eu3 pairs at 4.20 Å, all of the Eu1–Eu1 pairs at 4.36 Å and none at 7.40 Å", "energy_meV_per_magnetic_atom": 2.1}, {"order": "spins opposed in none of the Eu2–Eu3 pairs at 4.10 Å, none of the Eu3–Eu3 pairs at 4.19 Å, half of the Eu1–Eu3 pairs at 4.20 Å, none of the Eu1–Eu1 pairs at 4.36 Å and none at 7.40 Å", "energy_meV_per_magnetic_atom": 4.2}, {"order": "spins opposed in all of the Eu2–Eu3 pairs at 4.10 Å, all of the Eu3–Eu3 pairs at 4.19 Å, none of the Eu1–Eu3 pairs at 4.20 Å, none of the Eu1–Eu1 pairs at 4.36 Å and 2/3 at 7.40 Å", "energy_meV_per_magnetic_atom": 4.4}]}, "structure": {"cell": {"a": 7.407, "b": 17.905, "c": 7.37, "beta": 111.22}, "sites": [["Eu", "4e", 0.2271, 0.1848, 0.0111], ["Eu", "4e", 0.2519, 0.0621, 0.5086], ["Eu", "4e", 0.2584, 0.5607, 0.4997], ["Ge", "4e", 0.2065, 0.6266, 0.0352], ["Ge", "4e", 0.3154, 0.7413, 0.9228], ["As", "4e", 0.0036, 0.5598, 0.7474], ["As", "4e", 0.0252, 0.687, 0.2288], ["As", "4e", 0.4917, 0.1934, 0.7672], ["As", "4e", 0.4976, 0.0646, 0.2549]], "relaxed_in": "r²SCAN+rVV10", "starting_structure": "a calculated one from the Materials Project"}, "ground_state": {"method": "r²SCAN+rVV10", "program": "dft", "energy_above_hull_meV_per_atom": 0}, "notes_on_the_results": {"notes": ["By their coarse meshes of k-points, the list's energies can be several meV off.", "The magnetic order is undecided, since the lowest states are too close to rank with confidence. One of them has opposed spins and no net moment, and the values are for another.", "This is the lowest state found from 69 collinear starts. The list's distances and energies, per Eu, are from rougher runs with fewer k-points, on the structure relaxed from parallel spins. With the full k-points, and relaxed only where that promised a gain, the best other state lies 2.0 meV per Eu higher. The list leaves out further states, from +4.2 up.", "It isn't a half-metal: the minority spin has a gap of 0.79 eV, but the Fermi level lies 0.14 eV above it. r²SCAN puts europium's filled 4f states too high, which often closes a gap, and then makes its magnetic order and spin polarisation unreliable. In that functional the crystal's electrons nearly fill whole bands, so the real one may well be a semiconductor.", "r²SCAN+rVV10 can choose the wrong magnetic order in a metal."]}}